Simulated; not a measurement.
{"formula": "Ta3MoCo2", "space_group": "Fmm2", "property": "electric field gradients and quadrupole couplings", "method": {"name": "r²SCAN", "program": "dft", "known_error": "In our tests on 74 crystals, 83 quadrupole couplings of various elements lay typically 10% from the measured ones, and within 25% four times in five, though small ones can be far off."}, "notes": ["The gradients are for atoms at rest. Vzz is the tensor's principal value of largest size. A coupling is the size of eQVzz/h, for the isotope's tabulated quadrupole moment Q (Stone, IAEA, INDC(NDS)-0833, 2021). A site's number counts its element's sites in the structure's order.", "Spin–orbit coupling is left out, which can move the gradients at and beside Ta. In our tests it moved some heavy elements' by next to nothing, and Bi's in Bi₂Se₃ by over half.", "The remaining notes are on the crystal's structure and ground state.", "r²SCAN puts the magnetic metals Cr, Fe and Co too low in energy beside many of their compounds, so one that has been made can seem unstable, most of all where that element is among its competing phases."], "caution": "Some of these results are doubtful; see the notes after them.", "values": {"sites": {"Ta1": {"Vzz_1e21_V_per_m2": -7.8, "asymmetry": 0.91, "isotope": "181Ta", "quadrupole_coupling_size_MHz": 598, "highest_NQR_line_MHz": 117}, "Ta2": {"Vzz_1e21_V_per_m2": 13.1, "asymmetry": 0.37, "isotope": "181Ta", "quadrupole_coupling_size_MHz": 1004, "highest_NQR_line_MHz": 212}, "Mo": {"Vzz_1e21_V_per_m2": -1.66, "asymmetry": 0.64, "isotope": "95Mo", "quadrupole_coupling_size_MHz": 0.881, "highest_NQR_line_MHz": 0.247}, "Co": {"Vzz_1e21_V_per_m2": 1.33, "asymmetry": 0.3, "Vzz_axis": "along a (towards a neighbouring Co)", "isotope": "59Co", "quadrupole_coupling_size_MHz": 13.5, "highest_NQR_line_MHz": 2.86}}}, "structure": {"cell": {"a": 4.91, "b": 8.639, "c": 8.449}, "sites": [["Ta", "4a", 0, 0, 0], ["Ta", "8c", 0, 0.1611, 0.3416], ["Mo", "4a", 0, 0, 0.6804], ["Co", "8b", 0.25, 0.25, 0.0915]], "relaxed_in": "r²SCAN", "starting_structure": "a calculated one from the Materials Project"}, "ground_state": {"method": "r²SCAN", "program": "dft", "energy_above_hull_meV_per_atom": 85, "magnetic_order": "none"}, "notes_on_the_results": {"notes": ["By Löwdin's projections, Co's d orbitals hold 7.84 electrons, and dxy + dx²−y² − (dxz + dyz)/2 − dz² is +0.09, with z along the axis of Vzz. These counts move charge from anions to cations, so they compare only between sites with like neighbours, and to about 0.03 electron. A positive imbalance makes Vzz more positive, but uneven p orbitals, which aren't counted, often outweigh it.", "At Ta1, Ta2 and Mo, a coarser mesh of k-points may change the gradient by up to a quarter, or by 0.04 × 10²¹ V/m² where it is small.", "Where the asymmetry is near 1, Vzz's sign and axis say little."]}, "run_times": {"this_property": ["r²SCAN single point with electric field gradients (6 atoms, 17×17×17 k-mesh): 27 s on 16 vCPUs (AMD EPYC).", "r²SCAN single point with electric field gradients (6 atoms, 13×13×13 k-mesh): 45 s on 4 vCPUs (AMD EPYC).", "r²SCAN single point (6 atoms, 10×10×10 k-mesh): 29 s on 4 vCPUs (AMD EPYC).", "Together these used 12 vCPU-minutes."]}}